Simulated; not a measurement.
{"material": "amorphous Al₀.₇Ga₀.₃O₁.₅ on Si", "family": "amorphous insulators on silicon, germanium and other cubic channels", "design": {"channel": "Si", "host": "Al", "guest": "Ga", "share": 0.3, "nitrogen": 0}, "what": "one cell of amorphous Al₀.₇Ga₀.₃O₁.₅", "formula": "Al35Ga15O75", "method": "Quenched from the melt with the learned potential PET-MAD, which also gave the vibrations, and relaxed with its cell in r²SCAN (our DFT code). The gap with vibrations is from one snapshot, so its difference from the gap at rest is noisy. A gap is at Γ. It passes over one filled level for every 20 anions, and up to as many empty ones that are spread over fewer than ten atoms. Our DFT code is version 0.2.0, and VASP is version 6.6.1, in our patched build r10. PET-MAD gives forces in two ways, as the gradient of its energy and by a quicker direct prediction, which needn't agree with it. This cell was quenched with the gradient, and the glasses in the method's own check against measurements with the direct forces. The optical permittivity is from r²SCAN in VASP.", "check_against_measurements": {"summary": "This method failed its check, against internal photoemission from one group on 12 channels and photoemission from seven groups on silicon. Between channels, a change in the insulator's conduction edge over the channel's valence edge was 0.68 eV off (root mean square), where 0.5 was allowed and predicting no change gives 0.70. A change of insulator was 0.69 eV off for electrons, against 0.64, and 0.87 for holes, against 0.92. Without silica, both were about twice as far off as predicting no change. Against internal photoemission, the conduction edges of insulators other than silica lay 0.5 eV too low on silicon, on average, and 0.5 eV too high on germanium. Barriers for holes were 0.7 eV too high on average, and Al₂O₃'s and HfO₂'s on silicon 0.9 to 2.3 eV too high. Nine of the alloy channels weren't compared, SiGe among them. The channel's gap, which the barrier for electrons subtracts, is unchecked, as are the density, the permittivity and the bonds.", "properties": {}}, "caveats": ["By our own rule, a cell is partly crystallised if its cations' strongest Bragg peak is over half a perfect crystal's. Glassy ones have 0.15 to 0.4 of it, and some lie between.", "The hybrid's gaps of these glasses can miss those of real films by about 2 eV either way. Silica's is 9.9 eV against a measured 8.9 (Afanas'ev and Stesmans, 2000)."], "quench_ps": 14.1, "partly_crystallised": false, "density_g_cm3": 3.739, "optical_permittivity_zz": 2.935, "gap_ev": {"r2scan": 3.88, "hse06": 5.022, "dielectric_dependent_pbe0": 6.703, "dielectric_dependent_pbe0_with_vibrations": 6.481}, "cations": {"Al": {"anions_around": 4.686, "median_bond_angstrom": 1.816}, "Ga": {"anions_around": 4.267, "median_bond_angstrom": 1.868}}, "largest_force_left_ev_angstrom": 0.046, "structure_from_learned_potential": {"lattice_angstrom": [[11.251, 0.0, 0.0], [0.0, 11.251, 0.0], [0.0, 0.0, 11.251]], "sites_fractional": [["Al", 0.9025, 0.2665, 0.3311], ["O", 0.6196, 0.1822, 0.523], ["O", 0.159, 0.2079, 0.5986], ["O", 0.011, 0.9683, 0.7887], ["Al", 0.9067, 0.303, 0.8412], ["Al", 0.4947, 0.27, 0.5539], ["O", 0.4072, 0.0866, 0.985], ["Ga", 0.3713, 0.9755, 0.6285], ["Al", 0.1188, 0.2731, 0.0637], ["Al", 0.6782, 0.0466, 0.4933], ["Ga", 0.9496, 0.815, 0.7869], ["O", 0.9649, 0.2567, 0.0151], ["O", 0.7639, 0.2956, 0.9192], ["O", 0.4372, 0.1016, 0.228], ["O", 0.6213, 0.0741, 0.8428], ["Al", 0.4349, 0.7217, 0.7454], ["Al", 0.1095, 0.3956, 0.2974], ["O", 0.0945, 0.7392, 0.7397], ["Al", 0.6361, 0.6184, 0.3587], ["Al", 0.9052, 0.9869, 0.5417], ["O", 0.2421, 0.1278, 0.7836], ["Ga", 0.8202, 0.4873, 0.4533], ["O", 0.6738, 0.5448, 0.5021], ["O", 0.2877, 0.9233, 0.1143], ["O", 0.2481, 0.2826, 0.9637], ["O", 0.5246, 0.7183, 0.4248], ["O", 0.9421, 0.4579, 0.8496], ["Ga", 0.3705, 0.7362, 0.4649], ["O", 0.5962, 0.9886, 0.3751], ["O", 0.8357, 0.3406, 0.6935], ["Ga", 0.4006, 0.4453, 0.3632], ["O", 0.3179, 0.7374, 0.623], ["O", 0.103, 0.5261, 0.3939], ["Al", 0.0774, 0.5718, 0.5447], ["O", 0.6436, 0.7343, 0.2357], ["O", 0.7803, 0.5561, 0.3076], ["O", 0.4141, 0.1357, 0.6207], ["O", 0.7242, 0.8719, 0.8505], ["O", 0.4966, 0.304, 0.9002], ["Al", 0.4354, 0.6118, 0.9617], ["Ga", 0.1701, 0.0298, 0.1554], ["O", 0.8304, 0.8762, 0.1805], ["O", 0.0555, 0.2505, 0.3671], ["Ga", 0.9831, 0.0731, 0.915], ["Al", 0.9576, 0.5984, 0.9275], ["Al", 0.6993, 0.7026, 0.8422], ["Ga", 0.8611, 0.8019, 0.3341], ["Al", 0.8436, 0.4836, 0.183], ["Al", 0.2649, 0.1278, 0.9329], ["Ga", 0.5761, 0.4149, 0.1577], ["O", 0.9026, 0.5805, 0.0766], ["O", 0.4403, 0.3205, 0.1463], ["O", 0.103, 0.722, 0.5024], ["O", 0.4348, 0.707, 0.0875], ["O", 0.1937, 0.6542, 0.1732], ["O", 0.451, 0.2946, 0.4025], ["Al", 0.7367, 0.7934, 0.5836], ["O", 0.3645, 0.3537, 0.6318], ["O", 0.8464, 0.1628, 0.2254], ["Al", 0.5808, 0.8377, 0.3373], ["Al", 0.1875, 0.5421, 0.0668], ["O", 0.4503, 0.8808, 0.2513], ["O", 0.1251, 0.4157, 0.1322], ["O", 0.1154, 0.5794, 0.9321], ["O", 0.184, 0.5333, 0.665], ["Al", 0.1836, 0.6263, 0.801], ["Al", 0.3356, 0.5058, 0.6167], ["O", 0.983, 0.7196, 0.2814], ["Al", 0.3451, 0.2283, 0.2693], ["Al", 0.4213, 0.0099, 0.3575], ["O", 0.0477, 0.0339, 0.5398], ["O", 0.4627, 0.5716, 0.6821], ["O", 0.814, 0.3235, 0.4488], ["O", 0.7229, 0.7059, 0.006], ["Ga", 0.6401, 0.4003, 0.894], ["O", 0.9994, 0.1848, 0.7925], ["Ga", 0.3176, 0.7737, 0.1873], ["O", 0.862, 0.6575, 0.798], ["Al", 0.442, 0.99, 0.1172], ["Al", 0.7966, 0.2196, 0.0677], ["O", 0.5776, 0.9237, 0.0505], ["Ga", 0.1422, 0.1393, 0.4504], ["Ga", 0.61, 0.9409, 0.7525], ["O", 0.8584, 0.9633, 0.3902], ["O", 0.6954, 0.5125, 0.7858], ["Al", 0.7447, 0.2648, 0.5857], ["O", 0.3489, 0.5555, 0.4695], ["Al", 0.1019, 0.0789, 0.695], ["Al", 0.3815, 0.3563, 0.0049], ["O", 0.0461, 0.9947, 0.2424], ["Al", 0.2926, 0.2225, 0.6699], ["O", 0.2852, 0.1067, 0.3796], ["Al", 0.8954, 0.0126, 0.2359], ["O", 0.9454, 0.4, 0.2628], ["O", 0.9239, 0.537, 0.5781], ["O", 0.9669, 0.7684, 0.9535], ["O", 0.6054, 0.3657, 0.626], ["Al", 0.8539, 0.5005, 0.7261], ["O", 0.3292, 0.5022, 0.009], ["O", 0.2662, 0.3689, 0.3077], ["Al", 0.6091, 0.5282, 0.6459], ["O", 0.3248, 0.6667, 0.8485], ["O", 0.3971, 0.9136, 0.4809], ["O", 0.6617, 0.7006, 0.6797], ["O", 0.5599, 0.4958, 0.0078], ["Ga", 0.867, 0.7513, 0.0804], ["O", 0.4578, 0.8842, 0.7386], ["O", 0.8806, 0.8495, 0.6227], ["O", 0.6562, 0.9298, 0.5968], ["Al", 0.5412, 0.1607, 0.9444], ["O", 0.5351, 0.5093, 0.2856], ["O", 0.8118, 0.1085, 0.5647], ["Al", 0.7, 0.9982, 0.9697], ["O", 0.2097, 0.1897, 0.171], ["O", 0.2629, 0.7609, 0.3443], ["O", 0.5392, 0.6952, 0.8713], ["O", 0.2119, 0.95, 0.6529], ["Al", 0.172, 0.804, 0.6183], ["O", 0.1297, 0.0738, 0.9949], ["Ga", 0.5911, 0.7625, 0.084], ["Al", 0.1247, 0.6793, 0.3311], ["O", 0.8476, 0.052, 0.0038], ["O", 0.6517, 0.1427, 0.0536], ["O", 0.7375, 0.7628, 0.4303], ["O", 0.7362, 0.3709, 0.1428]]}, "structure_after_r2scan": {"lattice_angstrom": [[11.208, 0.033, 0.062], [0.033, 11.266, -0.09], [0.062, -0.09, 11.222]], "sites_fractional": [["Al", 0.9039, 0.2677, 0.33], ["O", 0.6268, 0.1822, 0.5075], ["O", 0.1626, 0.2054, 0.5977], ["O", 0.0096, 0.9708, 0.7874], ["Al", 0.9066, 0.3043, 0.8351], ["Al", 0.4995, 0.266, 0.5482], ["O", 0.406, 0.0858, 0.9854], ["Ga", 0.3731, 0.9738, 0.6272], ["Al", 0.1179, 0.2735, 0.0641], ["Al", 0.6862, 0.043, 0.4861], ["Ga", 0.9486, 0.8171, 0.7913], ["O", 0.9648, 0.2538, 0.0179], ["O", 0.7652, 0.2929, 0.9155], ["O", 0.4375, 0.1015, 0.2266], ["O", 0.6194, 0.0726, 0.8422], ["Al", 0.436, 0.7218, 0.746], ["Al", 0.1099, 0.396, 0.2965], ["O", 0.0953, 0.7416, 0.7425], ["Al", 0.6387, 0.6187, 0.3613], ["Al", 0.903, 0.989, 0.5558], ["O", 0.2467, 0.1272, 0.7819], ["Ga", 0.8202, 0.4865, 0.4536], ["O", 0.67, 0.5383, 0.5022], ["O", 0.2836, 0.9235, 0.1143], ["O", 0.247, 0.2811, 0.9633], ["O", 0.5255, 0.7189, 0.4268], ["O", 0.9419, 0.458, 0.85], ["Ga", 0.3692, 0.7337, 0.4655], ["O", 0.5934, 0.986, 0.3739], ["O", 0.838, 0.3426, 0.6912], ["Ga", 0.402, 0.4446, 0.3608], ["O", 0.3179, 0.7382, 0.6245], ["O", 0.1006, 0.5283, 0.3915], ["Al", 0.0769, 0.5733, 0.5442], ["O", 0.6453, 0.7364, 0.2381], ["O", 0.781, 0.5531, 0.3077], ["O", 0.4193, 0.1335, 0.616], ["O", 0.7257, 0.8721, 0.8488], ["O", 0.4959, 0.3027, 0.8992], ["Al", 0.4361, 0.6113, 0.9607], ["Ga", 0.1655, 0.0317, 0.1569], ["O", 0.8311, 0.8803, 0.1867], ["O", 0.0558, 0.2534, 0.3689], ["Ga", 0.983, 0.0776, 0.9147], ["Al", 0.9568, 0.5995, 0.928], ["Al", 0.6999, 0.7033, 0.8426], ["Ga", 0.8587, 0.8052, 0.3382], ["Al", 0.8447, 0.4818, 0.1813], ["Al", 0.2647, 0.1261, 0.9319], ["Ga", 0.5765, 0.4156, 0.155], ["O", 0.9031, 0.5819, 0.0783], ["O", 0.44, 0.3216, 0.1444], ["O", 0.102, 0.7227, 0.5039], ["O", 0.4352, 0.7056, 0.0886], ["O", 0.1904, 0.6559, 0.1708], ["O", 0.4517, 0.2942, 0.3993], ["Al", 0.7395, 0.7901, 0.5857], ["O", 0.366, 0.3522, 0.6293], ["O", 0.8443, 0.1636, 0.2267], ["Al", 0.5713, 0.8374, 0.3361], ["Al", 0.1862, 0.5428, 0.0644], ["O", 0.4455, 0.8805, 0.2491], ["O", 0.1268, 0.417, 0.1312], ["O", 0.1149, 0.58, 0.9306], ["O", 0.1835, 0.5346, 0.6637], ["Al", 0.1844, 0.6286, 0.8009], ["Al", 0.336, 0.5037, 0.6156], ["O", 0.9841, 0.7281, 0.2803], ["Al", 0.3447, 0.2283, 0.2685], ["Al", 0.4199, 0.0122, 0.3574], ["O", 0.0454, 0.0344, 0.5398], ["O", 0.4622, 0.5697, 0.6825], ["O", 0.8168, 0.3231, 0.45], ["O", 0.7246, 0.7091, 0.0066], ["Ga", 0.6411, 0.3978, 0.8911], ["O", 0.0039, 0.1873, 0.7919], ["Ga", 0.3147, 0.7744, 0.1863], ["O", 0.8627, 0.657, 0.7999], ["Al", 0.439, 0.9891, 0.1157], ["Al", 0.7966, 0.2183, 0.0652], ["O", 0.5772, 0.9238, 0.0509], ["Ga", 0.1386, 0.1381, 0.4484], ["Ga", 0.6128, 0.9406, 0.7487], ["O", 0.8443, 0.9701, 0.4018], ["O", 0.6958, 0.512, 0.7856], ["Al", 0.746, 0.2627, 0.5857], ["O", 0.3494, 0.5546, 0.4697], ["Al", 0.1048, 0.0799, 0.694], ["Al", 0.3798, 0.3557, 0.0043], ["O", 0.0443, 0.0034, 0.2543], ["Al", 0.2966, 0.2209, 0.6676], ["O", 0.2839, 0.1072, 0.3779], ["Al", 0.8921, 0.0157, 0.2449], ["O", 0.9465, 0.3983, 0.2599], ["O", 0.9234, 0.5384, 0.5785], ["O", 0.9664, 0.7699, 0.9562], ["O", 0.6064, 0.3592, 0.6297], ["Al", 0.8552, 0.5016, 0.7262], ["O", 0.3291, 0.5021, 0.0059], ["O", 0.2661, 0.3693, 0.308], ["Al", 0.6089, 0.5231, 0.6473], ["O", 0.3252, 0.6682, 0.8497], ["O", 0.3944, 0.9125, 0.4774], ["O", 0.6625, 0.6994, 0.6808], ["O", 0.5611, 0.4959, 0.006], ["Ga", 0.8676, 0.753, 0.0851], ["O", 0.4601, 0.8831, 0.7363], ["O", 0.8813, 0.8487, 0.6274], ["O", 0.6592, 0.9277, 0.592], ["Al", 0.5397, 0.1607, 0.9452], ["O", 0.536, 0.5112, 0.2844], ["O", 0.8088, 0.1088, 0.5838], ["Al", 0.6988, 0.9986, 0.9683], ["O", 0.2078, 0.1908, 0.1708], ["O", 0.263, 0.7567, 0.3447], ["O", 0.5396, 0.6959, 0.8719], ["O", 0.212, 0.9508, 0.6513], ["Al", 0.1713, 0.8047, 0.6199], ["O", 0.1295, 0.0719, 0.9945], ["Ga", 0.591, 0.7632, 0.0859], ["Al", 0.1233, 0.6801, 0.3308], ["O", 0.8455, 0.0532, 0.0006], ["O", 0.6502, 0.1444, 0.0527], ["O", 0.746, 0.7488, 0.4359], ["O", 0.7372, 0.3705, 0.139]]}, "run_times": ["r²SCAN and HSE06 on the channel's crystal in our DFT code (8 atoms): 26 s on 16 vCPUs (Intel Xeon).", "melt and quench of the insulator on the channel with PET-MAD, 10 runs (239 atoms): 629 to 1,143 s each on 16 vCPUs (AMD EPYC, Intel Xeon).", "r²SCAN relaxation of the stack in our DFT code, 10 runs (239 atoms): 97 to 229 s each on 16 vCPUs (Intel Xeon).", "melt, quench and vibrations of the glass with PET-MAD, on its energy's gradient, 6 runs (125 atoms): 5,572 to 5,765 s each on 4 vCPUs (AMD EPYC).", "r²SCAN relaxation of the glass in our DFT code, 6 runs (125 atoms): 160 to 303 s each on 16 vCPUs (AMD EPYC, Intel Xeon).", "levels of the glass in our DFT code, once with HSE06 and twice with dielectric-dependent PBE0, 6 runs (125 atoms): 225 to 389 s each on 16 vCPUs (AMD EPYC, Intel Xeon)."]}